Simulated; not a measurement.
{"film": "amorphous In–Sb oxide (In:Sb = 5:1)", "defect": "one H in an oxygen vacancy", "series": "Single H atoms in oxygen vacancies in amorphous In–Sb oxide (In:Sb = 5:1), from site to site", "method": "Plane-wave PAW DFT in our DFT code, at the one k-point (¼, ¼, ¼) and at the film's own fixed lattice. r²SCAN found the structures, with the middle of a smooth cutoff at 330 eV in the searches and then at 540 eV. HSE06, DD-PBE0 and HISS are single points at those structures, at 510 eV. DD-PBE0 has 1/ε∞ = 0.25 of exact exchange, by the film's calculated ε∞, and HISS is a double range-separated hybrid. An even number of electrons was relaxed without spin, and then tested for a lower magnetic state in r²SCAN, but in the hybrids only at saddles with a narrow gap. \"HSE06, relaxed\" is no single point, but has each structure converged again in HSE06. At each charge DFT relaxed starting structures about the site, and for a full shell that stayed there a learned potential proposed more. The lowest form at the site was taken, which needn't be the lowest in the cell. Where hops were searched, it then settled, step by step, into any lower minimum that it reaches with its electrons kept, either over less than 0.2 eV or, if that minimum is no hop away, by a way no higher than its lowest hop. Values are for the settled form unless they say otherwise. Only forms with the H on metal were searched, and a hydroxyl beside trapped electrons may lie lower, as one did by 1.1 eV in r²SCAN in a cell of amorphous SnO₂. Further electrons count as the defect's if a metal within 4.2 Å of the H has a good share of them, so their trap may be a new bond beside it. Some starts at −1 moved metals, an O or the H by 1 to 3 Å to make room for one, and how fast such a form arises is unknown. The learned potential followed up only the first round of those starts, and only where that gave a new or lower form. A formation energy has the Fermi level at the conduction edge, counts O from ½O₂ and H from ½H₂ at rest, and has Kumagai and Oba's correction for a charge's images. A level (q/q′) is the Fermi level at which those charges tie. Levels are counted from the same method's conduction edge in the perfect cell, with its atoms at rest, so a negative one is in the gap and a positive one in the band. That edge is at Γ, from a 2×2×2 mesh. Electrons that spread over more than a quarter of the atoms are the band's, and give no value. Atoms' shares and charges, lengths and harmonic wavenumbers are r²SCAN's. A free energy adds the ideal gas and three modes for each atom that comes or goes, and no other change in the film's vibrations or edges. To see whether the glass itself had relaxed, each full shell's form was undone, with any missing O put back in the best of up to 25 holes. A form one hop away wasn't, and may include such a gain. It's the end of one of the lowest few hops, and others may end lower. A metal counts as bonded to O and to H within 2.65 and 2.45 Å for In and 2.55 and 2.25 Å for Sb. A bond to O is broken or made if it passes that by 0.15 Å on both sides. Coordinates are in Å from the O, the vacant site, the H or the middle of two H.", "film's_making": "The film is modelled by 6 cubic and periodic cells of 160 atoms, with no surface and no hydrogen of their own. They're fully oxidised (In at +3, Sb at +5), so no cation dopes them, and they have no carriers. A learned potential cooled each from a melt, at 30 K/ps from 1,900 to 700 K, at no pressure. Its cations began mixed at random, and cells so small can't show whether they would separate. 4 more of this film's cells were dropped for an O–O bond. r²SCAN relaxed the cells to zero pressure, though a cube keeps a shear stress, mostly of 1 to 2 GPa, and aged them: it put a vacancy (neutral, and +2) or a proton at each O, or a hydride beside each metal atom, relaxed, undid that and relaxed again, and kept forms that were over 0.04 eV lower with no O–O or metal–metal bond. A wider search can still find lower ones. A sputtered or ALD film isn't made so, and its structure may differ.", "known_errors": "A random sample of defects was repeated, across some tens of amorphous oxides of In or Sn with various other cations. At the same structures, 34 r²SCAN levels differed in VASP by 0.03 eV, and 70 formation energies by 0.05 (root mean squares; 2 and 4% of the gap). From each method's conduction edge, 136 levels lay on average 0.53 eV higher in r²SCAN than in the RPA with G₀W₀'s edge, and 0.38 higher in HSE06 (20 and 14% of G₀W₀'s gap). DD-PBE0's and HISS's differed from the RPA's by 2 and 4% of it (root mean squares), though their gaps are 19 and 23% wider. None of those was a one-electron level, or that of a hydroxyl's own search. The following tests are of the same methods in amorphous In–Ga–Zn oxides, and not in this film. At 34 sites r²SCAN's search was repeated with twice the effort and another seed. Of their 60 forms, 49 kept their energy within 0.05 eV. Seven came out lower, by up to 0.4 eV (about 30% of r²SCAN's gap), and four higher, by up to 0.75. Forms in five compositions were relaxed again in cells eight times as large, in r²SCAN at the lower cutoff and with no new search. Some bare vacancies then gave their electrons to the band, and fell by 0.4 to 1.5 eV (30% of r²SCAN's gap or more), so the small cell can hold forms that a film wouldn't. They were all three neutral ones whose filled level lay within 0.3 eV of the conduction edge, three of 13 from there to 0.7, and seven of nine at +1 within 0.6, but none of 13 deeper forms. With electrons kept at the defect, 39 levels moved by 0.05 eV (root mean square; 4% of that gap), and 81 formation energies by 0.06, but 20 others, in which more than five atoms move over 0.5 Å, by 0.18 (15%). Those tests were made before starts that rearrange the film were added at −1. With about twice the starts, that form's energy then stayed within 0.05 eV at 11 of 16 sites, fell at two, by up to 0.7 eV (about half of r²SCAN's gap), and rose at three, by up to 0.5. In cells eight times as large, 20 forms with two electrons trapped beside one H were relaxed again too. Five of the nine whose filled level lay over r²SCAN's conduction edge or within 0.3 eV of it gave them to the band, but none of 11 deeper ones. With their electrons kept, their levels moved by 0.05 eV (root mean square; 3% of r²SCAN's gap).", "lab_check": "Nothing that this method gives for defects in this film has been checked against measurements. Against six measured amorphous oxides with Sn or Mg, HSE06's gaps were on average 31% too narrow, and HISS's and DD-PBE0's 12 and 15% off (root mean squares). What follows is of the same method in oxides of In, Ga and Zn alone. We found no measured thermodynamic level or formation energy of this defect in an amorphous film, so those and their trends with composition are unchecked. In crystalline ZnO, r²SCAN makes H on an O site a shallow donor, as is observed. Five of hydrogen's harmonic wavenumbers in crystalline ZnO and In₂O₃ were 5.3% from measured ones in r²SCAN (root mean square, with the stretches' anharmonicity taken out), which just misses our bar of 5%. This defect's two were 8% low and 5% high. HSE06's gap of amorphous InGaZnO₄ is 21% under measured ones, and DD-PBE0's and HISS's are 8 to 9% over.", "cell": {"atoms": "In50 Sb10 O100", "side_Å": 12.94, "film's_density_g/cm³": 6.74}, "site": "cell 6, site 141 (In2Sb), an O that was chosen at random, apart from its cell's others", "that_O_in_the_perfect_film": {"its_metals_(and_how_many_O_each_has)": "Sb at 1.99 Å (6 O), In at 2.16 Å (5 O), In at 2.22 Å (5 O)", "Bader_charge_e": -1.3, "electron's_potential_energy_over_the_mean_at_O_eV": -0.12, "atoms_within_3.5_Å_xyz": "O 0.00 0.00 0.00; Sb -0.41 0.46 -1.89; In -0.28 1.40 1.62; In 1.53 -1.58 -0.29; O 1.08 -0.83 -2.24; In -2.56 -0.73 0.17; O -1.77 -0.99 -1.81; O -2.30 0.97 1.30; O -1.74 1.85 -1.26; O 0.73 2.11 -1.92; O 1.77 1.38 1.96; O -1.90 -2.06 1.52; O 2.72 -1.00 1.38; O 0.82 -3.00 0.99; O -0.49 0.02 3.34"}, "cell's_gap_eV": {"r²SCAN": 0.94, "HSE06": 1.86, "DD-PBE0": 2.54, "HISS": 2.7, "HSE06, relaxed": 1.96}, "calculated_static_permittivity_in_the_correction": 16.4, "charges": [{"charge": "+1", "starting_structures": "26", "hydrogen_is": "H on metal", "hydrogen": [{"nearest_O_Å": 2.572, "its_metals": "Sb at 1.81 Å (5 O), In at 2.29 Å (5 O)", "Bader_charge_e": -0.45}], "from_the_chosen_site_Å": 0.32, "film's_change": {"furthest_move": "In by 0.31 Å"}, "atoms_within_3.5_Å_xyz": "H 0.00 0.00 0.00; Sb -0.41 0.20 -1.75; In -0.35 1.24 1.90; O 1.08 -1.15 -2.03; O -1.75 1.60 -1.17; O -1.70 -1.29 -1.59; O 0.73 1.83 -1.84; O -2.26 0.65 1.36; In 1.65 -2.17 -0.29; O 1.69 0.95 2.04; In -2.69 -1.08 0.30; O 2.70 -1.35 1.37; O -1.78 -2.31 1.60; O -0.54 3.19 1.18", "H's_wavenumbers_cm⁻¹": [1498, 848, 759], "formation_energy_eV": {"r²SCAN": 3.01, "HSE06": 3.01, "DD-PBE0": 3.33, "HISS": 3.68, "HSE06, relaxed": 3.06}, "of_which_the_images'_correction_in_r²SCAN_eV": 0.09, "a_lower_form_one_hop_away": {"hop": "from H on metal to a hydroxyl", "barrier_in_r²SCAN_eV": 1.14, "formation_energy_eV": {"r²SCAN": 2.16, "HSE06": 2.15, "DD-PBE0": 2.47, "HISS": 3.02, "HSE06, relaxed": 2.21}}, "to_add_for_a_free_energy_eV": {"for its O, against 0.2 bar of O₂": {"100 °C": -0.39}, "for its H, against 0.05 bar of H₂": {"100 °C": 0.31, "250 °C": 0.43}, "note": "Those two gases can't be in equilibrium together. In H₂, water sets a far lower potential for O, which wasn't calculated."}}, {"charge": "0", "starting_structures": "5, of which 4 gave electrons to the conduction band", "hydrogen_is": "H on metal", "hydrogen": [{"nearest_O_Å": 2.428, "its_metals": "Sb at 2.05 Å (4 O), In at 2.14 Å (5 O)", "Bader_charge_e": -0.4}], "trapped_electrons": {"of_the_highest_filled_level": "Sb with 4 O has 23% (and gains 0.85 e)"}, "from_the_chosen_site_Å": 0.65, "film's_change": {"furthest_move": "Sb by 1.65 Å", "move_over_0.5_Å": "2 Sb, 13 O and 5 In", "bonds_broken": "7 In–O and 2 Sb–O", "bonds_made": "14 In–O"}, "trapped_electrons'_Kohn–Sham_level_eV": {"r²SCAN": -0.29, "HSE06": -0.89, "DD-PBE0": -1.56, "HISS": -1.54, "HSE06, relaxed": -0.81}, "formation_energy_eV": {"r²SCAN": 6.19, "HSE06": 6.7, "DD-PBE0": 6.71, "HISS": 7.81, "HSE06, relaxed": 6.66}}, {"charge": "−1", "starting_structures": "69, of which 44 gave electrons to the conduction band, 2 went to another place or bonding and 1 trapped their charge elsewhere in the film", "hydrogen_is": "H on metal", "hydrogen": [{"nearest_O_Å": 2.634, "its_metals": "In at 1.95 Å (5 O), In at 2.05 Å (4 O)", "Bader_charge_e": -0.5}], "trapped_electrons": {"of_the_highest_filled_level": "Sb with 4 O has 20% (and gains 1.10 e)"}, "from_the_chosen_site_Å": 0.59, "film's_change": {"furthest_move": "O by 1.23 Å", "move_over_0.5_Å": "1 O", "bonds_broken": "1 Sb–O", "bonds_made": "1 In–O"}, "atoms_within_3.5_Å_xyz": "H 0.00 0.00 0.00; In -0.58 1.45 1.16; In 1.22 -1.49 -0.70; Sb -0.98 0.59 -2.29; O 1.46 1.71 1.37; O 2.35 -0.90 1.04; O 0.72 -0.75 -2.59; O -2.58 0.94 0.78; O 0.45 -2.89 0.59; O -0.81 0.06 2.89; O 0.27 2.13 -2.23; O -2.27 -1.97 1.03; In -3.10 -0.75 -0.37; In 1.22 -0.90 2.85; O 3.08 0.63 -1.45", "H's_wavenumbers_cm⁻¹": [1239, 820, 593], "trapped_electrons'_Kohn–Sham_level_eV": {"r²SCAN": -0.34, "HSE06": -0.99, "DD-PBE0": -1.66, "HISS": -1.61, "HSE06, relaxed": -1.06}, "formation_energy_eV": {"r²SCAN": 4.75, "HSE06": 4.32, "DD-PBE0": 4.02, "HISS": 4.22, "HSE06, relaxed": 4.27}, "of_which_the_images'_correction_in_r²SCAN_eV": 0.08, "to_add_for_a_free_energy_eV": {"for its O, against 0.2 bar of O₂": {"100 °C": -0.39}, "for its H, against 0.05 bar of H₂": {"100 °C": 0.28}, "note": "Those two gases can't be in equilibrium together. In H₂, water sets a far lower potential for O, which wasn't calculated."}}], "level_(+1/−1)_from_the_conduction_edge_eV": {"r²SCAN": 0.87, "HSE06": 0.66, "DD-PBE0": 0.35, "HISS": 0.27, "HSE06, relaxed": 0.61}, "that_level_with_the_lower_forms_one_hop_away_eV": {"r²SCAN": 1.3, "HSE06": 1.09, "DD-PBE0": 0.78, "HISS": 0.6, "HSE06, relaxed": 1.03}, "stable_charge_at_the_conduction_edge,_before_any_hop": {"r²SCAN": "+1", "HSE06": "+1", "DD-PBE0": "+1", "HISS": "+1", "HSE06, relaxed": "+1"}, "those_methods_agree_on_it": true, "formation_energy_of_this_site's_vacancy_with_no_H,_before_any_settling_elsewhere,_by_charge_eV": {"+2": {"r²SCAN": 3.28, "HSE06": 3.5, "DD-PBE0": 4.13, "HISS": 4.81, "HSE06, relaxed": 3.58}, "0": {"r²SCAN": 3.39, "HSE06": 3.25, "DD-PBE0": 3.26, "HISS": 3.72, "HSE06, relaxed": 3.21}}, "energy_of_filling_it_from_H₂,_for_each_H,_with_electrons_at_the_conduction_edge_eV": {"from charge 0 to +1": {"r²SCAN": -0.38, "HSE06": -0.24, "DD-PBE0": 0.07, "HISS": -0.04, "HSE06, relaxed": -0.15}, "from charge +2 to +1": {"r²SCAN": -0.27, "HSE06": -0.49, "DD-PBE0": -0.8, "HISS": -1.13, "HSE06, relaxed": -0.52}}, "notes": ["At charge 0, in r²SCAN, the highest filled level lies over the conduction edge or within 0.6 eV of it, so in a larger cell the band may take its electrons.", "At charge 0, the program warns of unconfirmed_state in HSE06 and DD-PBE0.", "At charge 0, the form given is a separate and much higher structure, and not the lowest charge's form with one electron fewer, so no level is taken from it.", "At charge −1, a start in which the vacancy or its H went to another place or bonding lay 0.9 eV lower in the search."], "note_on_the_runs": "A run of rough relaxations has up to four, with the time of all and the steps of the longest.", "run_times": ["rough r²SCAN relaxations of a search, in our DFT code, 35 runs (160 atoms): 56 to 3,754 s each on 4 vCPUs (AMD EPYC, Intel Xeon).", "relaxations with a learned potential, and not DFT, 2 runs (160 atoms): 8 s each on one shared H100.", "r²SCAN relaxation and single point, in our DFT code, 4 runs (160 atoms): 236 to 728 s each on 8 vCPUs (AMD EPYC, Intel Xeon).", "single points in HSE06, DD-PBE0, HISS, with the search for lower states, in our DFT code, 4 runs (160 atoms): 823 to 7,485 s each on 16 vCPUs (AMD EPYC, Intel Xeon).", "HSE06 relaxation and single point, in our DFT code, 4 runs (160 atoms): 366 to 2,412 s each on 16 vCPUs (AMD EPYC, Intel Xeon).", "r²SCAN force constants by finite differences, in our DFT code, 3 runs (160 atoms): 148 to 510 s each on 8 vCPUs (AMD EPYC, Intel Xeon).", "the molecule O₂ in each method, in our DFT code (2 atoms): 82 s on one H200.", "the molecule H₂ in each method, in our DFT code (2 atoms): 65 s on one H200.", "single points in r²SCAN, HSE06, DD-PBE0, HISS, with the search for lower states, in our DFT code (160 atoms): 2,874 s on 32 vCPUs (AMD EPYC).", "single points in HSE06, with the search for lower states, in our DFT code (160 atoms): 43 s on one H100."]}